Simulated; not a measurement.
{"material": "amorphous SiO₂/largely crystalline HfO₂ with an oxide layer of 50% Dy and 50% Ta", "family": "dipole layers between amorphous silica and largely crystalline hafnia", "design": {"dopant": "Ta", "codopant": "Dy", "share": 50}, "added_cations_1e14_per_cm2": {"Dy": 3.63, "Ta": 3.63}, "method": "Learned potentials made this structure. NEP89 quenched the two films, and PET-MAD relaxed them, and then, with every mass set to 25 u, melted the middle of the stack at 5000 K, held it at 3200 K for 4.5 ps, cooled it to 1400 K in 9 ps and then to 100 K, and relaxed it. r²SCAN in our DFT code at 500 eV (PAW, Γ point, dipole correction) then relaxed it for up to 12 steps, towards 0.12 eV/Å. Atoms tagged 0 stayed where the potentials put them, and those tagged 2 moved as one body. The undoped stacks' and crystalline oxides' values were calculated beforehand in our DFT code, with the same PAW files. A threshold shift is the vacuum step of a blank, which is the same stack with a layer of HfO₂, less this stack's. The learned potential is poor for open 4f shells, so it melted Y in place of Dy, and only the DFT relaxation tells the two apart. There Dy is trivalent, with its 4f electrons held in the core, so their levels are left out of the gap.", "check_against_measurements": "This method missed its check: for six elements, differences between mean shifts were 0.32 V off, where 0.25 was allowed and predicting no change gives 0.44. That supports a large change's direction, and not its size. The other quantities are unchecked. Measured with Dy alone, in other stacks: about −0.25 V from a 1 nm cap, of which an unknown share reached the interface (Van Elshocht et al., Journal of Vacuum Science and Technology B 27, 209, 2009).", "limits": "There is no silicon channel, gate metal or fixed charge, and the layer was put at the interface by hand. The potentials have no explicit long-range electrostatics. PET-MAD's energies favour large dipoles more than r²SCAN's do, so it probably exaggerates differences between layers. The slab's free faces can set its gap. The melt's height is fixed by an assumed volume for each oxide, which the added thickness mostly repeats.", "note": "This is one small glass. Its step scatters from glass to glass by 0.6 to 1.2 V, depending on the layer, so only the mean of many is a prediction. A state's shares are as our DFT code divides it among the atoms, and another division would give other shares.", "caution": "Some of these results are doubtful; see the notes after them.", "zero_of_the_shifts": "The blank only adds HfO₂ to HfO₂, which should shift nothing, yet its vacuum step lies 0.26 ± 0.05 V from that of the stack with no layer, for an unknown cause. So the zero of these shifts is unsure by about that much, and those from the blank were mostly more negative than the measured ones. This layer's mean shift is negative from the blank and positive from the stack with no layer, so the calculation doesn't show which way it moves a threshold.", "threshold_shift_of_all_cells_V": {"mean": -0.116, "standard_error": 0.074, "cells": 128, "mean_from_the_stack_with_no_layer": 0.149}, "r2SCAN": {"vacuum_step_hafnia_less_silica_eV": -1.917, "slab_gap_eV": 3.933, "highest_filled_state_shares": {"O": 0.95, "Si": 0.0, "Hf": 0.04, "Ta": 0.0, "Dy": 0.01}, "lowest_empty_state_shares": {"O": 0.39, "Si": 0.0, "Hf": 0.57, "Ta": 0.04, "Dy": 0.0}, "threshold_shift_V": 0.358, "largest_force_left_eV_per_angstrom": 0.113, "dopants": {"Dy": {"effective_coordination_number": 5.7, "oxygen_bond_angstrom": 2.265, "share_of_its_oxygens_on_Si": 0.41, "share_of_its_oxygens_on_Hf": 0.64}, "Ta": {"effective_coordination_number": 4.99, "oxygen_bond_angstrom": 1.947, "share_of_its_oxygens_on_Si": 0.19, "share_of_its_oxygens_on_Hf": 0.76}}, "Si_O_Si_bridges": 42, "oxygens_on_one_Si": 12, "O_O_bonds": 0}, "structure_from_the_learned_potentials": {"cell_angstrom": [10.5, 10.5, 30.0], "elements": "O O Si O O O O Si Si O O Si O O O Si O O Si Si Si O O Si O O O Si O O Si Si O O O O O Si Si O O O Si Si O O Si O O Si O O O O O O O O O Si O Si Si O O O O Si Si O O Si O Hf O Hf O Hf Hf O O Hf Hf O O O O Hf O O O O O O O Hf O Hf O Hf O Hf O O Hf O O Hf O O O Hf O Hf O O O O O Hf O O O Hf O O O O Hf Hf O Hf Hf Hf O O O Hf O O O O O Hf O O O Ta O O O O O O Dy O O O Dy Dy Ta O O Dy Ta Ta O O", "tags": "011101000101001110010010000011001100010010101110111010100001101011110111112211121121222211222112111112122111222222221111121112121221121222211222111111111111111111111111", "positions_angstrom": [[2.293, 9.936, 7.412], [7.915, 0.645, 10.04], [5.393, 7.688, 12.307], [2.788, 5.725, 10.686], [10.026, 10.475, 7.618], [9.317, 6.52, 12.491], [7.614, 9.796, 6.309], [3.198, 8.731, 6.818], [0.568, 2.601, 8.886], [7.184, 2.882, 11.172], [9.346, 1.275, 5.521], [5.077, 0.226, 12.464], [1.461, 1.271, 8.893], [9.196, 4.045, 5.652], [10.319, 10.495, 15.742], [6.536, 6.425, 9.983], [6.748, 7.307, 13.138], [6.15, 9.936, 8.464], [1.002, 10.329, 8.312], [8.359, 4.158, 15.539], [3.392, 6.002, 7.694], [3.493, 7.612, 7.971], [9.29, 1.534, 12.082], [0.441, 7.893, 6.018], [5.853, 1.203, 6.503], [0.282, 7.858, 7.659], [1.754, 5.787, 7.761], [6.083, 5.442, 6.96], [9.855, 8.618, 11.203], [5.39, 0.396, 10.887], [0.398, 6.431, 8.47], [9.341, 2.633, 6.441], [8.093, 6.824, 10.141], [4.146, 3.443, 11.008], [2.081, 8.043, 5.746], [0.166, 2.857, 7.344], [4.703, 9.292, 6.336], [3.089, 4.302, 10.008], [6.062, 10.117, 6.848], [10.09, 9.16, 5.437], [4.112, 2.031, 15.142], [6.029, 2.026, 8.964], [2.651, 6.36, 12.176], [9.2, 10.286, 6.212], [1.19, 9.301, 9.582], [1.667, 3.598, 9.634], [2.05, 0.334, 13.209], [9.614, 5.577, 7.874], [1.399, 1.711, 13.754], [5.826, 3.711, 11.568], [9.68, 2.633, 9.763], [6.267, 6.156, 8.403], [5.691, 7.629, 10.694], [4.55, 5.86, 6.493], [3.552, 0.844, 12.713], [10.116, 6.56, 5.506], [7.469, 5.895, 6.187], [5.995, 3.833, 6.964], [8.076, 2.392, 7.421], [6.364, 0.567, 9.622], [4.961, 9.163, 12.761], [9.087, 5.544, 6.297], [8.544, 1.974, 10.774], [3.85, 4.76, 8.664], [1.241, 10.336, 11.913], [1.805, 7.755, 11.876], [6.125, 5.15, 10.897], [0.949, 8.958, 11.138], [6.465, 2.39, 7.446], [8.571, 9.328, 14.109], [0.165, 6.46, 10.051], [9.441, 7.062, 10.985], [6.366, 4.822, 20.871], [8.384, 0.867, 20.389], [4.654, 0.591, 22.554], [8.146, 1.852, 24.133], [8.212, 3.049, 14.379], [1.041, 5.949, 20.358], [2.966, 8.713, 18.514], [6.392, 3.004, 24.562], [5.464, 3.556, 13.153], [1.219, 0.53, 20.498], [9.892, 4.438, 23.03], [7.742, 2.363, 19.264], [4.654, 5.84, 22.548], [9.899, 0.562, 24.507], [1.143, 0.596, 22.549], [4.648, 7.1, 24.13], [7.945, 4.935, 18.687], [4.146, 6.76, 12.703], [9.902, 8.253, 24.56], [8.15, 8.568, 22.747], [4.651, 8.567, 22.741], [6.352, 10.224, 20.58], [6.435, 7.379, 20.69], [4.647, 1.852, 24.133], [2.664, 1.936, 20.418], [4.714, 6.237, 20.372], [9.927, 9.948, 20.974], [8.306, 9.616, 16.243], [9.91, 8.675, 17.253], [1.144, 1.853, 24.132], [2.116, 7.886, 16.944], [1.143, 3.32, 22.74], [1.145, 7.103, 24.127], [7.834, 7.679, 15.86], [2.006, 9.572, 14.229], [6.295, 2.214, 15.018], [6.403, 0.562, 24.504], [4.646, 3.314, 22.738], [2.896, 5.811, 24.492], [9.899, 9.69, 23.033], [8.142, 5.846, 22.55], [2.895, 4.433, 23.028], [8.144, 3.319, 22.742], [1.138, 5.844, 22.547], [4.695, 4.925, 18.764], [9.571, 4.063, 16.627], [6.532, 9.395, 17.358], [9.912, 8.538, 19.322], [2.988, 9.911, 20.931], [2.896, 8.25, 24.558], [1.186, 9.594, 19.081], [4.478, 0.792, 20.432], [9.76, 4.661, 20.832], [6.397, 5.811, 24.506], [9.839, 7.24, 20.878], [6.396, 8.252, 24.563], [6.353, 3.577, 18.41], [6.402, 9.686, 23.036], [8.154, 0.595, 22.551], [3.154, 3.6, 19.334], [8.069, 6.03, 20.444], [6.395, 4.437, 23.032], [2.707, 7.165, 19.929], [9.894, 3.004, 24.56], [2.896, 0.561, 24.5], [8.148, 7.1, 24.134], [2.895, 3.002, 24.558], [7.68, 0.918, 15.644], [1.304, 4.337, 19.098], [1.148, 8.57, 22.736], [9.893, 5.812, 24.502], [2.899, 9.686, 23.033], [2.736, 2.578, 17.598], [4.162, 0.029, 18.595], [8.583, 5.606, 14.886], [8.441, 7.439, 13.99], [8.38, 10.001, 18.981], [0.176, 6.654, 18.665], [8.059, 7.517, 18.832], [5.619, 1.977, 17.133], [6.906, 3.932, 16.32], [2.233, 5.124, 13.13], [9.742, 3.58, 18.822], [2.598, 10.326, 16.663], [10.195, 1.742, 19.944], [4.867, 7.896, 18.874], [9.465, 6.505, 16.85], [3.185, 3.184, 13.359], [3.772, 1.268, 16.884], [10.484, 7.605, 15.004], [6.094, 0.936, 13.456], [9.484, 1.23, 14.082], [6.595, 8.776, 19.087], [1.03, 9.002, 15.778], [3.03, 4.835, 20.948], [5.01, 2.536, 19.659]]}, "structure_after_r2SCAN": {"cell_angstrom": [10.5, 10.5, 30.0], "elements": "O O Si O O O O Si Si O O Si O O O Si O O Si Si Si O O Si O O O Si O O Si Si O O O O O Si Si O O O Si Si O O Si O O Si O O O O O O O O O Si O Si Si O O O O Si Si O O Si O Hf O Hf O Hf Hf O O Hf Hf O O O O Hf O O O O O O O Hf O Hf O Hf O Hf O O Hf O O Hf O O O Hf O Hf O O O O O Hf O O O Hf O O O O Hf Hf O Hf Hf Hf O O O Hf O O O O O Hf O O O Ta O O O O O O Dy O O O Dy Dy Ta O O Dy Ta Ta O O", "tags": "011101000101001110010010000011001100010010101110111010100001101011110111112211121121222211222112111112122111222222221111121112121221121222211222111111111111111111111111", "positions_angstrom": [[2.293, 9.936, 7.412], [7.934, 0.661, 10.029], [5.335, 7.783, 12.24], [2.752, 5.748, 10.671], [10.026, 10.475, 7.618], [9.267, 6.602, 12.462], [7.614, 9.796, 6.309], [3.198, 8.731, 6.818], [0.568, 2.601, 8.886], [7.184, 2.922, 11.124], [9.346, 1.275, 5.521], [5.034, 0.295, 12.455], [1.461, 1.271, 8.893], [9.196, 4.045, 5.652], [10.331, 10.767, 15.555], [6.529, 6.495, 9.961], [6.716, 7.486, 13.045], [6.15, 9.936, 8.464], [1.002, 10.329, 8.312], [8.31, 4.466, 15.437], [3.392, 6.002, 7.694], [3.493, 7.612, 7.971], [9.245, 1.596, 12.102], [0.441, 7.893, 6.018], [5.853, 1.203, 6.503], [0.282, 7.858, 7.659], [1.754, 5.787, 7.761], [6.083, 5.442, 6.96], [9.844, 8.676, 11.182], [5.434, 0.436, 10.9], [0.398, 6.431, 8.47], [9.341, 2.633, 6.441], [8.076, 6.93, 10.099], [4.165, 3.511, 10.999], [2.081, 8.043, 5.746], [0.166, 2.857, 7.344], [4.703, 9.292, 6.336], [3.075, 4.327, 9.998], [6.062, 10.117, 6.848], [10.09, 9.16, 5.437], [4.071, 2.314, 15.046], [6.029, 2.026, 8.964], [2.624, 6.428, 12.146], [9.2, 10.286, 6.212], [1.196, 9.306, 9.573], [1.667, 3.598, 9.644], [2.042, 0.484, 13.117], [9.614, 5.577, 7.874], [1.422, 1.903, 13.62], [5.853, 3.778, 11.519], [9.687, 2.646, 9.766], [6.267, 6.156, 8.403], [5.639, 7.691, 10.63], [4.55, 5.86, 6.493], [3.531, 0.981, 12.61], [10.116, 6.56, 5.506], [7.469, 5.895, 6.187], [5.995, 3.833, 6.964], [8.076, 2.392, 7.421], [6.38, 0.571, 9.615], [4.826, 9.233, 12.706], [9.087, 5.544, 6.297], [8.538, 1.998, 10.759], [3.85, 4.76, 8.664], [1.203, 10.418, 11.877], [1.8, 7.827, 11.86], [6.16, 5.221, 10.889], [0.934, 9.02, 11.129], [6.465, 2.39, 7.446], [8.526, 9.565, 13.956], [0.146, 6.483, 10.05], [9.421, 7.122, 10.955], [6.367, 5.316, 20.752], [8.37, 1.332, 20.268], [4.642, 1.134, 22.433], [8.134, 2.396, 24.012], [8.158, 3.414, 14.229], [1.027, 6.427, 20.23], [2.956, 9.178, 18.368], [6.38, 3.547, 24.44], [5.504, 3.646, 13.109], [1.205, 1.005, 20.372], [9.88, 4.982, 22.909], [7.734, 2.846, 19.164], [4.641, 6.384, 22.427], [9.887, 1.105, 24.386], [1.131, 1.139, 22.428], [4.636, 7.643, 24.009], [7.939, 5.418, 18.519], [4.141, 6.79, 12.642], [9.89, 8.797, 24.439], [8.137, 9.112, 22.625], [4.639, 9.111, 22.62], [6.34, 10.715, 20.479], [6.41, 7.87, 20.564], [4.635, 2.396, 24.012], [2.655, 2.42, 20.297], [4.69, 6.717, 20.227], [9.921, 10.445, 20.856], [8.298, 9.948, 16.008], [9.833, 9.026, 17.125], [1.132, 2.397, 24.01], [2.067, 8.217, 16.9], [1.131, 3.863, 22.619], [1.133, 7.647, 24.005], [7.734, 8.021, 15.732], [2.066, 9.785, 14.203], [6.278, 2.466, 14.882], [6.391, 1.106, 24.383], [4.634, 3.858, 22.617], [2.884, 6.354, 24.371], [9.887, 10.234, 22.912], [8.13, 6.389, 22.428], [2.883, 4.977, 22.906], [8.132, 3.862, 22.621], [1.126, 6.387, 22.425], [4.7, 5.379, 18.636], [9.514, 4.322, 16.52], [6.548, 9.806, 17.216], [9.892, 9.005, 19.194], [2.97, 10.413, 20.819], [2.884, 8.794, 24.437], [1.169, 10.044, 18.968], [4.465, 1.283, 20.326], [9.736, 5.153, 20.718], [6.385, 6.354, 24.385], [9.825, 7.75, 20.77], [6.384, 8.796, 24.442], [6.346, 4.003, 18.266], [6.39, 10.229, 22.914], [8.142, 1.139, 22.43], [3.14, 4.069, 19.195], [8.054, 6.514, 20.321], [6.383, 4.981, 22.911], [2.678, 7.642, 19.821], [9.882, 3.548, 24.439], [2.884, 1.105, 24.379], [8.136, 7.644, 24.013], [2.883, 3.546, 24.437], [7.774, 1.302, 15.522], [1.298, 4.806, 18.983], [1.136, 9.114, 22.615], [9.881, 6.355, 24.381], [2.887, 10.23, 22.912], [2.746, 2.962, 17.501], [4.227, 0.452, 18.521], [8.522, 5.938, 14.871], [8.411, 7.685, 13.881], [8.352, 10.44, 18.901], [0.089, 7.064, 18.57], [8.017, 7.975, 18.717], [5.629, 2.309, 17.009], [6.856, 4.272, 16.201], [2.177, 5.231, 13.124], [9.752, 4.032, 18.717], [2.644, 10.64, 16.643], [10.184, 2.193, 19.78], [4.842, 8.336, 18.742], [9.196, 6.84, 16.883], [3.187, 3.331, 13.26], [3.78, 1.631, 16.814], [10.424, 7.877, 14.904], [5.991, 0.995, 13.52], [9.629, 1.744, 14.077], [6.561, 9.256, 18.962], [0.977, 9.217, 15.676], [3.032, 5.313, 20.817], [5.004, 3.002, 19.521]]}, "notes_on_the_results": {"known_limit": "Where our DFT code holds a lanthanide's 4f shell in the core, it uses pslibrary's PAW files with an added f projector. That projector was set by agreement with VASP, so a repeat in VASP isn't wholly independent. "}, "run_times": ["melt and quench of 2 cells with the learned potential PET-MAD, 64 runs (168 atoms): 2,017 to 6,355 s each on 4 vCPUs (AMD EPYC, Intel Xeon).", "r²SCAN relaxation in our DFT code, 128 runs (168 atoms): 111 to 1,017 s each on 16 vCPUs (AMD EPYC, Intel Xeon).", "HSE06 single point in our DFT code, 4 runs (168 atoms): 610 to 1,222 s each on 16 vCPUs (AMD EPYC, Intel Xeon)."]}